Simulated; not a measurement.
{"formula": "AgF", "space_group": "Fm-3m", "property": "relaxed structure and ground state", "method": {"name": "r²SCAN+D4", "program": "dft", "in_general": "The crystal is relaxed with density functional theory in a plane-wave PAW code, using r²SCAN+D4, with spin. That is r²SCAN, a meta-GGA functional, with the D4 correction for dispersion forces. DFT starts from a learned potential's guess (PET-MAD or PET-OMat) where that lies near the starting structure, and from the starting structure too where the guess goes far. A few collinear magnetic orders are tried wherever a moment survives, and the relaxation keeps the starting symmetry unless such an order lowers it. All this is at 0 K, for perfectly ordered crystals, without zero-point energy, spin–orbit coupling or a Hubbard U. D4 adds an attraction between pairs of atoms, whose strength goes by their elements, their numbers of neighbours and their estimated charges, and a term for triples. For many elements the pairs' strength can change abruptly with the number of neighbours, which put steps of up to 40 meV per atom in the energies of their measured crystals as we scaled the cells. Such steps turned up with Be, Na, Mg, K, Ca, Cr, Mn, Fe, Co, Ni, Rb, Sr, Tc, Ru, Pd, In, Sn, Cs, Ba, Eu, Re, Os, Tl and Pb, though seldom with some of them. Smaller ones, of up to about 7 meV per atom, also turned up with some of the other elements, most often Mo and W."}, "structure": {"cell": {"a": 4.9}, "sites": [["Ag", "4a", 0, 0, 0], ["F", "4b", 0.5, 0.5, 0.5]], "relaxed_in": "r²SCAN+D4", "starting_structure": "a measured one from the Crystallography Open Database", "before_relaxation": {"space_group": "Fm-3m", "cell": {"a": 4.92}, "sites": [["Ag", "4a", 0, 0, 0], ["F", "4b", 0.5, 0.5, 0.5]]}}, "values": {"volume_Å3_per_atom": 14.71, "density_g_per_cm3": 7.16, "formation_energy_eV_per_atom": -1.139, "band_gap_eV": 0.0, "magnetic_order": "none"}, "measured": ["Measured at an unlisted temperature: a = 4.920 Å (Wyckoff, Crystal Structures, volume 1, 1963; COD 9008598). The relaxed volume is 1.2% smaller."], "notes_on_the_results": {"notes": ["Relaxed AgF: space group Fm-3m, 2 atoms in the primitive cell, 14.71 Å³ per atom, 7.16 g/cm³", "Neighbours: Ag has 6 F at 2.45 Å [AgF₆ octahedron]. F has 6 Ag at 2.45 Å. The shortest Ag–Ag distance is 3.46 Å.", "Formation energy: −1.139 eV per atom, from fcc Ag (space group Fm-3m) and F₂ molecules.", "Magnetism: no moments. No lower state came from starting with parallel or opposed spins.", "Band gap (r²SCAN+D4): none, as the valence and conduction bands overlap, by at least 0.05 eV. The density of states at the Fermi level, averaged over about 0.1 eV, is 0.06 per eV per atom."]}, "run_times": {"this_calculation": ["r²SCAN+D4 single point, 7 runs: from 1 s (2 atoms, 9×9×9 k-mesh, light settings) to 9 s (4 atoms, 432 k-points, spin-polarised, light settings) on 4 vCPUs (Intel Xeon), summing to 26 s.", "r²SCAN+D4 relaxation, 2 runs (2 atoms): 9 s (19×19×19 k-mesh, 3 steps) and 13 s (14×14×14 k-mesh, 4 steps) on 4 vCPUs (Intel Xeon).", "r²SCAN+D4 single point with band energies, 3 runs (2 atoms, 11×11×11 k-mesh): from 2 s (bands at 16 k-points) to 5 s (bands at 692 k-points) on 4 vCPUs (Intel Xeon), summing to 10 s.", "Together these used 3.9 vCPU-minutes."]}}